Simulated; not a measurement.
{"series": "Ions by the loss of F from GaHₙF, in the gas", "what_changes": "the number of H ligands, n", "about": "These values are gathered from the members' own records, and the series may have further members that aren't given here. A pair of members is compared in the methods that have both. The methods disagree on it if two put it in opposite orders, each by more than any stated margin, and it's otherwise too close to tell if one is within that margin. Signs are counted likewise. A percentage is null where the mean size is within the margin. Agreement between methods doesn't show that they're right.", "quantities": [{"quantity": "the threshold at 0 K of dissociative attachment, with the electron on what is lost, in eV", "methods_and_checks": ["A threshold is the least energy that an electron has to bring for the parts at rest, with no barrier or resonance calculated, and a negative one means that the step gives out energy. Single points in PySCF, in a triple-zeta basis with diffuse functions (quadruple zeta for CCSD(T)), on ωB97X-D3(BJ) structures, with a shared spin–orbit shift and, unless the value is vertical, zero-point energy. A member may never have been made. Each ion has the lowest form that any start reached. Other isomers weren't searched for, and may lie lower. Thresholds of attachment aren't checked against measurements."], "members": [{"member": "e⁻ + GaF → Ga + F⁻", "ωB97M-V": 2.63, "PBE0-D3(BJ)": 2.61, "r²SCAN-D4": 2.7, "B2GP-PLYP-D3(BJ)": 2.63, "CCSD(T)": 2.65}, {"member": "e⁻ + GaHF → GaH + F⁻", "ωB97M-V": 0.62, "PBE0-D3(BJ)": 0.78, "r²SCAN-D4": 0.97, "B2GP-PLYP-D3(BJ)": 0.7, "CCSD(T)": 0.65}, {"member": "e⁻ + GaH2F → GaH2 + F⁻", "ωB97M-V": 2.31, "PBE0-D3(BJ)": 2.29, "r²SCAN-D4": 2.33, "B2GP-PLYP-D3(BJ)": 2.34, "CCSD(T)": 2.4}], "agreement": {"margin": 0.05, "all methods": {"on_each_member's_sign": {"agree": 3, "disagree": 0}, "on_each_pair's_order": {"agree": 3, "disagree": 0}}, "PBE0-D3(BJ) against ωB97M-V": {"on_each_member's_sign": {"agree": 3, "disagree": 0}, "on_each_pair's_order": {"agree": 3, "disagree": 0}, "mean_difference": 0.04, "mean_absolute_difference_as_percent_of_the_mean_size": 3.6, "mean_absolute_difference_in_changes_between_members_as_percent_of_their_mean_size": 9.0}, "r²SCAN-D4 against ωB97M-V": {"on_each_member's_sign": {"agree": 3, "disagree": 0}, "on_each_pair's_order": {"agree": 3, "disagree": 0}, "mean_difference": 0.147, "mean_absolute_difference_as_percent_of_the_mean_size": 7.9, "mean_absolute_difference_in_changes_between_members_as_percent_of_their_mean_size": 16.4}, "B2GP-PLYP-D3(BJ) against ωB97M-V": {"on_each_member's_sign": {"agree": 3, "disagree": 0}, "on_each_pair's_order": {"agree": 3, "disagree": 0}, "mean_difference": 0.0367, "mean_absolute_difference_as_percent_of_the_mean_size": 2.0, "mean_absolute_difference_in_changes_between_members_as_percent_of_their_mean_size": 4.0}, "CCSD(T) against ωB97M-V": {"on_each_member's_sign": {"agree": 3, "disagree": 0}, "on_each_pair's_order": {"agree": 3, "disagree": 0}, "mean_difference": 0.0467, "mean_absolute_difference_as_percent_of_the_mean_size": 2.5, "mean_absolute_difference_in_changes_between_members_as_percent_of_their_mean_size": 3.5}}}, {"quantity": "the threshold at 0 K of dissociative ionisation, in eV", "methods_and_checks": ["A threshold is the least energy that an electron has to bring for the parts at rest, with no barrier or resonance calculated, and a negative one means that the step gives out energy. Single points in PySCF, in a triple-zeta basis with diffuse functions (quadruple zeta for CCSD(T)), on ωB97X-D3(BJ) structures, with a shared spin–orbit shift and, unless the value is vertical, zero-point energy. A member may never have been made. Each ion has the lowest form that any start reached. Other isomers weren't searched for, and may lie lower. The check that follows covers only the members that are marked as within it. On 16 measured thresholds of dissociative ionisation (of halomethanes, three hydrides and three carbonyls), ωB97M-V is off by a mean of 0.25 eV (2.1%), which passes the limit of 3% that was set beforehand, as do its trends."], "members": [{"member": "e⁻ + GaF → Ga⁺ + F + 2 e⁻", "ωB97M-V": 11.88, "PBE0-D3(BJ)": 11.87, "r²SCAN-D4": 12.15, "B2GP-PLYP-D3(BJ)": 11.93, "CCSD(T)": 11.97}, {"member": "e⁻ + GaHF → GaH⁺ + F + 2 e⁻", "ωB97M-V": 12.4, "PBE0-D3(BJ)": 12.36, "r²SCAN-D4": 12.6, "B2GP-PLYP-D3(BJ)": 12.41, "CCSD(T)": 12.49}, {"member": "e⁻ + GaH2F → GaH2⁺ + F + 2 e⁻", "ωB97M-V": 12.61, "PBE0-D3(BJ)": 12.56, "r²SCAN-D4": 12.78, "B2GP-PLYP-D3(BJ)": 12.65, "CCSD(T)": 12.74}], "agreement": {"margin": 0.05, "all methods": {"on_each_member's_sign": {"agree": 3, "disagree": 0}, "on_each_pair's_order": {"agree": 3, "disagree": 0}}, "PBE0-D3(BJ) against ωB97M-V": {"on_each_member's_sign": {"agree": 3, "disagree": 0}, "on_each_pair's_order": {"agree": 3, "disagree": 0}, "mean_difference": -0.0333, "mean_absolute_difference_as_percent_of_the_mean_size": 0.3, "mean_absolute_difference_in_changes_between_members_as_percent_of_their_mean_size": 5.5}, "r²SCAN-D4 against ωB97M-V": {"on_each_member's_sign": {"agree": 3, "disagree": 0}, "on_each_pair's_order": {"agree": 3, "disagree": 0}, "mean_difference": 0.213, "mean_absolute_difference_as_percent_of_the_mean_size": 1.7, "mean_absolute_difference_in_changes_between_members_as_percent_of_their_mean_size": 13.7}, "B2GP-PLYP-D3(BJ) against ωB97M-V": {"on_each_member's_sign": {"agree": 3, "disagree": 0}, "on_each_pair's_order": {"agree": 3, "disagree": 0}, "mean_difference": 0.0333, "mean_absolute_difference_as_percent_of_the_mean_size": 0.3, "mean_absolute_difference_in_changes_between_members_as_percent_of_their_mean_size": 5.5}, "CCSD(T) against ωB97M-V": {"on_each_member's_sign": {"agree": 3, "disagree": 0}, "on_each_pair's_order": {"agree": 3, "disagree": 0}, "mean_difference": 0.103, "mean_absolute_difference_as_percent_of_the_mean_size": 0.8, "mean_absolute_difference_in_changes_between_members_as_percent_of_their_mean_size": 5.5}}}, {"quantity": "the threshold at 0 K of dissociative attachment, with the electron on what remains, in eV", "methods_and_checks": ["A threshold is the least energy that an electron has to bring for the parts at rest, with no barrier or resonance calculated, and a negative one means that the step gives out energy. Single points in PySCF, in a triple-zeta basis with diffuse functions (quadruple zeta for CCSD(T)), on ωB97X-D3(BJ) structures, with a shared spin–orbit shift and, unless the value is vertical, zero-point energy. A member may never have been made. Each ion has the lowest form that any start reached. Other isomers weren't searched for, and may lie lower. Thresholds of attachment aren't checked against measurements."], "members": [{"member": "e⁻ + GaF → Ga⁻ + F", "note": "One determinant may give only part of the spin–orbit lowering of the free Ga⁻, so thresholds that produce it may be too high.", "ωB97M-V": 5.79, "PBE0-D3(BJ)": 5.5, "r²SCAN-D4": 5.57, "B2GP-PLYP-D3(BJ)": 5.81, "CCSD(T)": 5.74}, {"member": "e⁻ + GaHF → GaH⁻ + F", "ωB97M-V": 3.9, "PBE0-D3(BJ)": 3.8, "r²SCAN-D4": 3.96, "B2GP-PLYP-D3(BJ)": 3.99, "CCSD(T)": 3.89}, {"member": "e⁻ + GaH2F → GaH2⁻ + F", "ωB97M-V": 4.47, "PBE0-D3(BJ)": 4.39, "r²SCAN-D4": 4.52, "B2GP-PLYP-D3(BJ)": 4.62, "CCSD(T)": 4.55}], "agreement": {"margin": 0.05, "all methods": {"on_each_member's_sign": {"agree": 3, "disagree": 0}, "on_each_pair's_order": {"agree": 3, "disagree": 0}}, "PBE0-D3(BJ) against ωB97M-V": {"on_each_member's_sign": {"agree": 3, "disagree": 0}, "on_each_pair's_order": {"agree": 3, "disagree": 0}, "mean_difference": -0.157, "mean_absolute_difference_as_percent_of_the_mean_size": 3.3, "mean_absolute_difference_in_changes_between_members_as_percent_of_their_mean_size": 11.1}, "r²SCAN-D4 against ωB97M-V": {"on_each_member's_sign": {"agree": 3, "disagree": 0}, "on_each_pair's_order": {"agree": 3, "disagree": 0}, "mean_difference": -0.0367, "mean_absolute_difference_as_percent_of_the_mean_size": 2.3, "mean_absolute_difference_in_changes_between_members_as_percent_of_their_mean_size": 14.8}, "B2GP-PLYP-D3(BJ) against ωB97M-V": {"on_each_member's_sign": {"agree": 3, "disagree": 0}, "on_each_pair's_order": {"agree": 3, "disagree": 0}, "mean_difference": 0.0867, "mean_absolute_difference_as_percent_of_the_mean_size": 1.8, "mean_absolute_difference_in_changes_between_members_as_percent_of_their_mean_size": 6.9}, "CCSD(T) against ωB97M-V": {"on_each_member's_sign": {"agree": 3, "disagree": 0}, "on_each_pair's_order": {"agree": 3, "disagree": 0}, "mean_difference": 0.00667, "mean_absolute_difference_as_percent_of_the_mean_size": 1.0, "mean_absolute_difference_in_changes_between_members_as_percent_of_their_mean_size": 6.9}}}]}